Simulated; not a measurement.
{"formula": "LaCu4Sb3", "space_group": "P4/mmm", "property": "electric field gradients and quadrupole couplings", "method": {"name": "r²SCAN", "program": "dft", "known_error": "In our tests on 74 crystals, 83 quadrupole couplings of various elements lay typically 10% from the measured ones, and within 25% four times in five, though small ones can be far off."}, "notes": ["The gradients are for atoms at rest. Vzz is the tensor's principal value of largest size. A coupling is the size of eQVzz/h, for the isotope's tabulated quadrupole moment Q (Stone, IAEA, INDC(NDS)-0833, 2021). A site's number counts its element's sites in the structure's order.", "Spin–orbit coupling is left out, which can move the gradients at and beside Sb. In our tests it moved some heavy elements' by next to nothing, and Bi's in Bi₂Se₃ by over half."], "caution": "Some of these results are doubtful; see the notes after them.", "structure": {"cell": {"a": 4.549, "c": 7.971}, "sites": [["La", "1a", 0, 0, 0], ["Cu", "4i", 0, 0.5, 0.3319], ["Sb", "1b", 0, 0, 0.5], ["Sb", "2h", 0.5, 0.5, 0.1772]], "relaxed_in": "r²SCAN", "starting_structure": "a guess, made by putting other elements into a known structure and scaling its cell"}, "values": {"sites": {"La": {"Vzz_1e21_V_per_m2": null}, "Cu": {"Vzz_1e21_V_per_m2": -1.44, "asymmetry": 0.79, "Vzz_axis": "along c (towards a neighbouring Cu)", "isotope": "63Cu", "quadrupole_coupling_size_MHz": 7.64, "highest_NQR_line_MHz": 4.2}, "Sb1": {"Vzz_1e21_V_per_m2": 0.97, "asymmetry": 0.0, "isotope": "121Sb", "quadrupole_coupling_size_MHz": 12.7, "highest_NQR_line_MHz": 3.81}, "Sb2": {"Vzz_1e21_V_per_m2": 25.9, "asymmetry": 0.0, "isotope": "121Sb", "quadrupole_coupling_size_MHz": 340, "highest_NQR_line_MHz": 102}}}, "ground_state": {"method": "r²SCAN", "program": "dft", "energy_above_hull_meV_per_atom": 131, "magnetic_order": "none"}, "notes_on_the_results": {"notes": ["In 10²¹ V/m², Vzz comes out as −0.15 (asymmetry 0.00) at La. That isn't given as a value, since it changes much with the k-points.", "By Löwdin's projections, Cu's d orbitals hold 9.79 electrons, and dxy + dx²−y² − (dxz + dyz)/2 − dz² is 0.00, with z along the axis of Vzz. These counts move charge from anions to cations, so they compare only between sites with like neighbours, and to about 0.03 electron. A positive imbalance makes Vzz more positive, but uneven p orbitals, which aren't counted, often outweigh it.", "At Sb1 and Sb2, a coarser mesh of k-points may change the gradient by up to a quarter, or by 0.04 × 10²¹ V/m² where it is small.", "The remaining notes are on the crystal's structure and ground state.", "Another structure of this formula, one built by analogy with a form of LaCu₄P₃, in space group P4/nmm, lies 30 meV per atom below the crystal."]}, "run_times": {"this_property": ["r²SCAN single point with electric field gradients (8 atoms, 2,268 k-points): 17 s on 16 vCPUs (AMD EPYC).", "r²SCAN single point with electric field gradients (8 atoms, 1,152 k-points): 33 s on 4 vCPUs (AMD EPYC).", "r²SCAN single point (8 atoms, 512 k-points): 22 s on 4 vCPUs (AMD EPYC).", "Together these used 8.2 vCPU-minutes."]}}